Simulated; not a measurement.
{"fragment": "BC", "formula": "BC", "face": "TaSi₂(10-12)", "about": "Part of a survey of atoms and small clusters of C, B, Si and P, some with N or O, which a precursor or co-reactant might leave in the thermal atomic layer deposition of TaSi2 on itself. The slab was cut from the crystal at rev-vdW-DF2's lattice (a = 4.800, c = 6.586 Å), and is 7.6 Å thick, with its lowest 52% of atoms held and Si outermost. In rev-vdW-DF2 it had the lowest surface energy of 24 endings of 6 low-index faces that aren't polar, each in its smallest cell, at chemical potentials midway between those of the film's equilibria with its two neighbouring solids. In rev-vdW-DF2's tests of this slab with Cl, CO and an adatom, a finer k-mesh than the energies' moved an energy of adsorption by up to 0.009 eV (0.6%), a wider cell (where the site was the same) by 0.01 eV (0.7%), and more held layers by 0.06 eV (3.8%), where the percentages are of those energies' mean size.", "method": "Plane-wave PAW DFT. rev-vdW-DF2 made the structures and vibrations, from starts that learned potentials proposed, and r²SCAN+rVV10, optB88-vdW and RPBE are single points on those structures. optB88-vdW is close kin to rev-vdW-DF2, so their agreement shows little, and RPBE has no dispersion, so it binds large fragments too weakly. A star marks what is adsorbed. Each fragment is alone in its cell on a clean face, where a film that grows is crowded and rough. Energies are electronic, with no zero-point energy unless they say so. The slab is Ta27Si60, with its lowest 45 atoms held, in a cell of 1.53 nm² by 22.5 Å, with a dipole correction. Its k-mesh is 2×2 shifted for structures and 3×3 shifted for energies, which are extrapolated from a Gaussian smearing of 0.2 eV. Each energy had a search for lower electronic states. rev-vdW-DF2's also tested for a magnet, and the other methods have spin only where it found one. Free molecules and solids were relaxed in rev-vdW-DF2 too, in cells and meshes of their own, and each method has one cutoff for them and the slab. Atoms count as bonded within 1.22 times the sum of their covalent radii plus 0.1 Å, and hollows of different stacking aren't told apart. Wavenumbers are with the slab held still, so by the reduced mass the stretch of a bond to one of its atoms is too low, by up to about half where that atom is much the lighter.", "search": "The learned potential PET-MAD relaxed 40 starts, which were made by docking it at random sites. It then tried 16 changes to the lowest. Another learned potential relaxed 48 more starts. DFT relaxed 3 of the proposed structures.", "known_errors": ["Against 9 binding energies of H, O and small molecules on Ru, Rh and Ir, derived from measurements, the mean absolute error was 0.33 eV (29% of the mean size) in rev-vdW-DF2, 0.49 (43%) in r²SCAN+rVV10, 0.33 (29%) in optB88-vdW and 0.29 (25%) in RPBE. In rev-vdW-DF2, all of them were too strong. RPBE's error is mostly that of NH₃ and two alkanes, which it binds too weakly or not at all. In rev-vdW-DF2, 7 differences between them of over 0.2 eV (0.61 on average) were 25% off, and 100% had the right sign. So rev-vdW-DF2 missed our pass mark (0.2 eV and 25%, with differences under 50% off and 85% right in sign). Trends between faces are barely tested. No measured case had a halogen, a precursor or a large ligand, or was on Mo or a compound.", "No measured case had B, Si, P, a bare cluster or a C–C scission, and the error in an energy of formation grows with each atom.", "A random 75 early fragments were searched again, about three times as hard and from another seed. In rev-vdW-DF2 that found a state over 0.1 eV lower (3% of a mean formation energy) in 6 of them, by at most 0.8 eV. The larger ones among them had had about 50 to 65 starts on PET-MAD, where later ones have 112."], "formation_energy_eV": {"reaction": "BH3(g) + CH4(g) → BC* + 3.5 H2(g)", "rev-vdW-DF2": 0.36, "r²SCAN+rVV10": 0.57, "optB88-vdW": 0.46, "RPBE": 0.91, "range": "0.55 eV, 96% of their mean size (0.21 eV without RPBE)", "signs": "agree"}, "in_rev-vdW-DF2": {"bonded": "B to 2 Ta; C to 2 Si and 1 Ta", "bonds_to_the_slab_Å": {"B1–Ta(s)": [2.29, 2.33], "C2–Si(s)": [1.88, 1.92], "C2–Ta(s)": [2.3]}, "own_bonds_Å": {"B1–C2": 1.51}, "bader_charge_e": -2.02, "bader_charges_e": {"B1": 0.34, "C2": -2.36}, "work_function_eV": {"clean": 4.94, "with_it": 4.97}, "d_band_centre_of_the_bonded_atoms_when_clean_eV": 0.59, "largest_move_of_a_slab_atom_Å": 0.43, "wavenumbers_cm-1": "218 421 467 527 590 1070", "poses_and_their_eV_above_it_on_the_structures_mesh": [["B to 2 Ta; C to 2 Si and 1 Ta", 0.0], ["B to 2 Si and 2 Ta; C to 1 Si and 2 Ta", 0.18], ["B to 2 Si and 1 Ta; C to 1 Si and 2 Ta", 0.39]], "structure_Å": "B1 0.00 0.00 0.12; C2 -1.10 1.03 0.26; Ta(s) -1.48 -0.12 -1.69; Ta(s) 1.50 -1.22 -1.12; Si(s) -0.51 2.57 -0.65; Si(s) -3.01 1.14 0.17"}, "run_times": ["a search for a fragment's poses with the learned potential PET-MAD (89 atoms): 199 s on 16 vCPUs (Intel Xeon).", "relaxations with a learned potential, and not DFT (89 atoms): 5 s on one shared H100.", "rev-vdW-DF2 relaxation of a slab, 4 runs (87 to 89 atoms): 36 to 265 s each on 16 vCPUs (AMD EPYC, Intel Xeon).", "rev-vdW-DF2 single point on a slab, with a search for lower electronic states, 3 runs (87 to 89 atoms): 24 to 498 s each on 16 vCPUs (AMD EPYC, Intel Xeon).", "r²SCAN+rVV10 single point on a slab, with a search for lower electronic states, 2 runs (87 to 89 atoms): 109 to 178 s each on 16 vCPUs (AMD EPYC).", "optB88-vdW single point on a slab, with a search for lower electronic states, 2 runs (87 to 89 atoms): 45 to 80 s each on 16 vCPUs (AMD EPYC).", "RPBE single point on a slab, with a search for lower electronic states, 2 runs (87 to 89 atoms): 39 to 75 s each on 16 vCPUs (AMD EPYC).", "rev-vdW-DF2 force constants of an adsorbate by finite differences in the DFT code (89 atoms): 286 s on 16 vCPUs (AMD EPYC)."]}